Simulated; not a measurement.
{"formula": "NaCuZrS3", "space_group": "Cmcm", "property": "point defect", "of": {"defect": "interstitial S"}, "method": {"name": "r²SCAN supercell at one k-point, searched from several starting structures in PBEsol, corrected for its size, and set against HSE06's band edges", "program": "VASP 6.6.1, with our DFT code for the band edges and the permittivity, and pydefect 0.10.1 for the correction"}, "notes": ["Charges from 0 to −2 were calculated, in a supercell of 60 atoms whose images lie 9.8 Å apart. There, at one mean-value k-point, away from Γ, VASP relaxed nine defect structures with PBEsol, and then, with r²SCAN, the best at each charge that the defect held. A relaxation stops, often at its first step in the second functional, once it is predicted to gain under 4 meV more in the first or 8 meV in the second, and that gain is counted. One that runs out of steps may have up to 50 meV left. The size correction (after Kumagai and Oba) uses a static permittivity of 10 to 69 by axis.", "Only its likeliest places were calculated, so a lower one may have been missed. Only the nearest neighbours are listed, so longer bonds may be left out.", "The remaining notes are on the crystal's structure and ground state.", "r²SCAN puts Cu's and Ag's filled d levels too high, so such a compound's gap is typically 0.6 to 1.1 eV too narrow, and can close."], "values": {"host_band_gap_eV": 1.4, "stable_charges": [0], "further_charges_may_be_stable": true, "transition_levels": [], "formation_energy_with_fermi_level_at_valence_band_top_eV": {"0": 1.6, "-1": 3.16, "-2": 4.83}, "formation_energy_with_fermi_level_in_mid_gap_eV": 1.6, "growth_for_these_energies": {"favours_the_defect": "most", "chemical_potentials_from_elements_at_0_K_eV": {"S": -0.09}, "in_equilibrium_with": ["solid CuS from the Materials Project", "solid ZrS₃ from the Materials Project", "solid Na₂ZrS₃ from the Materials Project"]}, "opposite_growth": {"chemical_potentials_from_elements_at_0_K_eV": {"S": -1.12}, "in_equilibrium_with": ["elemental Cu", "solid Na₂Cu₂Zr₃S₈ (structure by analogy)", "solid Na₂ZrS₃ from the Materials Project"], "adds_to_formation_energy_eV": 1.03}}, "structure": {"cell": {"a": 3.704, "b": 12.969, "c": 9.782}, "sites": [["Na", "4c", 0, 0.2501, 0.25], ["Cu", "4c", 0, 0.5302, 0.25], ["Zr", "4a", 0, 0, 0], ["S", "4c", 0, 0.9229, 0.25], ["S", "8f", 0, 0.3693, 0.5604]], "relaxed_in": "r²SCAN", "starting_structure": "a calculated one from the Materials Project"}, "ground_state": {"method": "r²SCAN", "program": "our DFT code", "energy_above_hull_meV_per_atom": 0, "magnetic_order": "none"}, "notes_on_the_results": {"notes": ["Aligned by the mean electrostatic potential, HSE06's valence-band top lies 0.52 eV below r²SCAN's, and its conduction-band bottom 0.09 eV above r²SCAN's, whose gap is 0.79 eV with the supercell's settings. Unless it is said below, a deep level stays put while those edges move, so its depth changes by that edge's shift.", "The defect is neutral at every Fermi level, with no level in the gap. No negative state was found to be stable in the gap (though the crossing (0/−1) lies only 0.15 eV inside the conduction band).", "At a charge of 0, it has 1 S at 2.05 Å.", "At a charge of −2 it or the atoms near it can rearrange, but the best such structure that was found misses being stable by 0.42 eV where it comes nearest: it has 2 S at 2.38 to 2.48 Å, 2 Na at 2.61 Å and 1 Zr at 2.68 Å.", "From its element at 0 K, whatever else that would form, it costs 0.09 eV less.", "No run was made at a positive charge, since the search stops where PBEsol shows no level of the defect's own for more holes, so such a state isn't ruled out."], "on_the_method": {"known_error": "This sort of defect wasn't checked systematically, but donors' levels deeper than 0.1 eV were 0.4 eV from measured ones on average, and anion vacancies' 0.6 eV; formation energies were 0.5 eV off for Schottky and Frenkel pairs, nearly all in halides, and a like calculation of neutral oxygen vacancies was 0.8 eV off."}}, "run_times": {"this_property": ["Our DFT code, r²SCAN single point (12 atoms, 48 k-points): 5 s on 4 vCPUs (AMD EPYC).", "Our DFT code, HSE06 single point with band energies (12 atoms, 96 k-points, bands at 1 k-point): 95 s on 16 vCPUs (AMD EPYC).", "Our DFT code, r²SCAN single point with band energies (12 atoms, 96 k-points, bands at 4 k-points): 12 s on 4 vCPUs (AMD EPYC).", "Our DFT code, r²SCAN DFPT Γ-point phonons, permittivity and Born charges with their ground state (12 atoms, 120 k-points, 675-point k-mesh for the density and further k-points of its own for the field's response): 2.2 min on 16 vCPUs (AMD EPYC).", "pydefect, finite-size charge corrections, 6 runs: 3 s each on 4 vCPUs (AMD EPYC), summing to 18 s.", "Its runs, timed or not, include those on the perfect crystal, and any on an element, but not those behind its hull of competing phases."]}}